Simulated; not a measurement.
{"formula": "PrAsTe", "space_group": "Pnma", "property": "dielectric response", "method": {"name": "r²SCAN perturbation theory for the field, and r²SCAN+rVV10 finite displacements for the vibrations, at 0 K", "program": "our DFT code", "known_error": "In our tests against measurements, in r²SCAN, electronic permittivities were typically 5% off (81 crystals), but no tested crystal had 4f in the core without being an oxide."}, "notes": ["The values leave out spin–orbit coupling.", "The remaining notes are on the crystal's structure and ground state.", "Pr is calculated as trivalent, with its 4f electrons held in the core, so their moment and levels are left out. Its PAW file is pslibrary's, regenerated with an added f projector that was set by agreement with VASP.", "Without spin–orbit coupling, a narrow gap in r²SCAN+rVV10 of a compound of Sb, Te, Hg or Tl can be too wide as well as too narrow.", "The ground state's values with spin–orbit coupling are our DFT code's without it, plus the changes that VASP finds in r²SCAN, since our DFT code can't add it with our PAW files that hold 4f electrons in the core."], "caution": "Some of these results are doubtful; see the notes after them.", "values": {"static_permittivity": null, "electronic_permittivity": null, "ionic_permittivity": null, "refractive_index": null, "principal_refractive_indices": null, "birefringence": null, "reflectance_below_the_gap": null, "electronic_polarisability_Å3_per_formula_unit": null, "static_permittivity_tensor": null, "electronic_permittivity_tensor": null, "born_charges_e": null, "infrared_active_frequencies_cm-1": null, "permittivity_that_each_adds": null, "other_optical_frequencies_cm-1": null, "highest_polar_longitudinal_frequency_cm-1": null}, "structure": {"cell": {"a": 7.792, "b": 4.141, "c": 10.254}, "sites": [["Pr", "4c", 0.2258, 0.25, 0.1579], ["As", "4c", 0.0908, 0.25, 0.4617], ["Te", "4c", 0.0904, 0.25, 0.8516]], "relaxed_in": "r²SCAN+rVV10", "starting_structure": "a measured one from the Crystallography Open Database"}, "ground_state": {"method": "r²SCAN+rVV10", "program": "our DFT code", "energy_above_hull_meV_per_atom": 0, "magnetic_order_without_4f_moments": "none"}, "notes_on_the_results": {"notes": ["The numbers that follow are only as calculated, and are too unsure to count as results. In r²SCAN+rVV10 the least direct gap is only 0.27 eV, under our limit of 0.3 eV, below which the response to a field may not be converged. The response to a field didn't converge with the k-points. Our DFT code puts the error of ε∞ at 3.9.", "Electronic permittivity ε∞, with the ions held: 18.76 along a, 19.57 along b and 15.69 along c, with a mean of 18.01. Well below the gap and above the vibrations, the mean gives a refractive index of 4.244, and the birefringence is 0.463. The least direct gap is only 0.27 eV in r²SCAN+rVV10, whose gaps are usually too narrow, so the electronic permittivity and the figures that grow with it may be too large. In our tests r²SCAN's ε∞ was 7% above measurement in GaAs, but 29% in Cu₂O, whose band edge has d states.", "Born charges in e, as means over directions: Pr +3.69 (principal values +3.34, +3.35 and +4.37), As −0.71 (principal values −2.11, −0.12 and +0.09), Te −2.97 (principal values −3.62, −3.22 and −2.09).", "Static permittivity, with the ions free and the cell held: 28.0 along a, 24.4 along b and 20.1 along c, with a mean of 24.2. Of the 6.17 that the ions add to the mean permittivity, 1.60 comes from the vibration at 140 cm⁻¹ (kinetic energy 52% Pr and 47% Te), 1.16 from that at 72 cm⁻¹ (53% As, 26% Pr and 21% Te) and 1.07 from that at 142 cm⁻¹ (60% Pr and 39% Te). The polar vibrations' mean frequency, weighted by what each adds and taken over inverse squares, is 115 cm⁻¹.", "Optical vibrations at Γ, without the longitudinal shift, run from 61 to 220 cm⁻¹, and number 33. The lowest optical vibration's kinetic energy is 55% Pr and 45% Te, and the highest one's 96% As. With the field that a long polar wave brings, the polar vibrations reach 180 cm⁻¹ at most, so the highest frequency is still the 220 of one that isn't polar.", "The remaining notes are on the crystal's structure and ground state.", "Learned potentials relaxed some other structures of this formula and put them higher, and DFT didn't calculate them, so one may still be lower.", "The ground state's band edges weren't searched for again with spin–orbit coupling, so its gap with that may be too wide."]}, "run_times": {"this_property": ["Our DFT code, r²SCAN+rVV10 finite-difference Γ-point phonons with their ground state (12 atoms, 120 k-points): 8.2 min on 16 vCPUs (Intel Xeon).", "Our DFT code, r²SCAN DFPT permittivity and Born charges with their ground state (12 atoms, 120 k-points, 1,280-point k-mesh for the field's response in a reduced basis): 5.5 min on 16 vCPUs (AMD EPYC).", "Our DFT code, r²SCAN DFPT permittivity and Born charges with their ground state (12 atoms, 490 k-points, 2,520-point k-mesh for the field's response in a reduced basis): 11 min on 32 vCPUs (AMD EPYC).", "Together these used 9.6 vCPU-hours."]}}